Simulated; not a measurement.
{"material": "YIn₃ on diamond(111)", "family": "contacts to diamond", "design": {"semiconductor": "diamond", "face": "(111)", "contact": "YIn3", "termination": null}, "name": "YIn₃ on diamond(111)", "semiconductor": "diamond", "semiconductor_face": "(111)", "contact": "YIn3", "contact_structure": "relaxed from COD 1539399", "contact_space_group": "Pm-3m", "spin": "none, so any magnetic order is left out", "terminating_element": null, "segregated_element": null, "method": "Periodic cells of alternating semiconductor and contact, each with two interfaces and its own orientation of the contact, which takes the strain. The learned potential PET-MAD chose each cell's endings and arrangement. Our DFT code then relaxed all but the semiconductor's middle in r²SCAN (PAW, 480 eV). A barrier joins r²SCAN's Fermi level to the bulk's HSE06 band edges through the electrostatic potential in that middle, with spin–orbit coupling in the valence edge. It and the interface energy are means of the cell's two interfaces. The interface energy is against the bulk semiconductor and the strained contact, whose strain energy is the learned potential's, at the chemical potentials given, which are in the middle of any range that is left free, and against the pure element for any added atoms. That with no reservoir has each cell at the potentials that favour it least, of those that the two crystals allow. A relaxation has settled once its forces are under 0.12 eV/Å and the next step promises under 0.03 eV, or once they are under 0.35 eV/Å and two steps have gained under 0.03 eV.", "check_against_measurements": {"summary": "This method failed its comparison with measurements on such contacts. Against published hole barriers of 38 contacts on bare or terminated diamond, it was 0.62 eV off (root mean square), and 0.31 eV too high on average. The difference between two contacts or terminations was 0.66 eV off, which ties with the 0.67 eV of predicting none. Compounds and interface energies are unchecked. That comparison came before terminated faces were made to keep their order, and a rerun of most of those cases was no better. The calculated gap is 5.30 eV, against a measured 5.47 (as quoted by Baumann and Nemanich, Journal of Applied Physics 83, 2072, 1998). So these values are this method's, and aren't known to be a real contact's.", "properties": {}}, "notes": ["every interface is clean and at 0 K; the search lets the outer 3 to 4 Å of each crystal mix, which for a reactive metal can take up most or all of the contact, as that may be only 11 Å thick", "the search is short and can miss the lowest arrangement, and the barriers have no image lowering or band bending", "the k-mesh is shifted to leave out the zone's centre, so states at a band's very edge aren't sampled; a negative barrier means that the Fermi level lies in the band, and its size is rough", "VASP supplied the band edges' small steps from the k-mesh to the true extrema, and the spin–orbit shift"], "electron_barrier_eV": 4.08, "hole_barrier_eV": 1.22, "hse06_band_gap_eV": 5.3, "interface_energy_J_per_m2": 2.92, "interface_energy_with_no_reservoir_J_per_m2": 3.52, "values_are": "means over the cells", "cells_without_a_result": 0, "barrier_standard_error_eV": 0.1, "barrier_standard_error_is": "from the 0.14 eV by which such a contact's cells usually scatter", "chemical_potentials_against_the_elements_eV": {"C": 0.0, "Y": -1.08, "In": -0.36}, "cells": [{"contact_face": "(111)", "contact_strains_percent": [2.1, 2.1], "area_angstrom2": 38.4, "formula": "C126In16Y8", "electron_barrier_eV": 4.08, "hole_barrier_eV": 1.21, "interface_energy_J_per_m2": 2.92, "rough_electron_barriers_at_the_semiconductors_upper_and_lower_faces_from_the_field_in_its_middle_eV": [4.14, 4.03], "k_mesh": [6, 6, 1], "largest_force_eV_per_angstrom": 0.3, "relaxation_settled": true, "thickest_mixed_layer_angstrom": 0.0, "contact_atoms": 24, "contact_atoms_over_3.6_angstrom_from_the_semiconductors": 16, "structure_from_the_learned_potential": {"lattice_angstrom": [[-1.259, 6.541, 0.0], [-5.035, -4.361, 0.0], [-2.394, 1.639, 34.45]], "species": ["In", "In", "In", "Y", "In", "Y", "In", "Y", "C", "C", "C", "C", "C", "C", "C", "C", "C", "C", "C", "C", "C", "C", "C", "C", "C", "C", "C", "C", "C", "C", "C", "C", "C", "C", "C", "C", "C", "C", "C", "C", "C", "C", "C", "C", "C", "C", "C", "C", "C", "C", "C", "C", "C", "C", "C", "C", "C", "C", "C", "C", "C", "C", "C", "C", "C", "C", "C", "C", "C", "C", "C", "C", "C", "C", "C", "C", "C", "C", "C", "C", "C", "C", "C", "C", "C", "C", "C", "C", "C", "C", "C", "C", "C", "C", "C", "C", "C", "C", "C", "C", "C", "C", "C", "C", "C", "C", "C", "C", "C", "C", "C", "C", "C", "C", "C", "C", "C", "C", "C", "C", "C", "C", "C", "C", "C", "C", "C", "C", "C", "C", "C", "C", "C", "C", "Y", "Y", "In", "In", "In", "In", "Y", "In", "In", "In", "Y", "In", "In", "In", "Y", "In"], "cartesian_positions_angstrom": [[-5.266, 2.039, -13.298], [-1.989, 0.999, -13.19], [-2.647, 4.097, -13.166], [-4.471, -1.225, -13.37], [-3.973, 0.568, -10.788], [-0.878, -0.524, -10.541], [-3.333, -2.606, -10.588], [-1.372, 2.777, -10.35], [-1.259, 0.758, -8.498], [-1.26, 5.058, -8.502], [-2.517, -1.463, -8.494], [-3.771, 0.728, -8.471], [-5.048, 2.912, -8.46], [-5.028, -1.461, -8.441], [-2.544, 2.909, -8.414], [-1.262, -0.729, -8.029], [-5.04, 1.448, -8.029], [-3.777, -0.729, -8.021], [-2.524, 1.457, -7.995], [-1.262, 3.629, -7.976], [-5.038, -2.903, -7.977], [-3.784, 3.632, -7.976], [-1.257, -0.721, -6.423], [-5.037, 1.455, -6.421], [-3.773, -0.726, -6.418], [-2.52, 1.452, -6.409], [-3.789, 3.639, -6.407], [-5.039, -2.907, -6.405], [-1.258, 3.632, -6.405], [-2.522, 4.363, -5.917], [-1.258, 6.543, -5.918], [-2.519, 0.001, -5.918], [-5.034, 0.002, -5.918], [-3.78, 2.182, -5.917], [-3.782, -2.178, -5.906], [-1.264, 2.178, -5.906], [-2.519, 4.36, -4.365], [-2.518, -0.002, -4.368], [-3.78, -2.176, -4.363], [-1.256, 6.537, -4.368], [-3.78, 2.18, -4.372], [-5.035, 0.001, -4.368], [-1.262, 2.176, -4.361], [-5.039, -1.454, -3.854], [-1.26, 5.086, -3.855], [-3.778, 0.729, -3.858], [-5.035, 2.909, -3.858], [-1.26, 0.721, -3.854], [-2.522, 2.904, -3.854], [-2.519, -1.454, -3.857], [-5.036, -1.454, -2.313], [-1.259, 5.088, -2.313], [-3.777, 0.727, -2.313], [-5.036, 2.907, -2.313], [-1.259, 0.727, -2.313], [-2.518, 2.907, -2.313], [-2.518, -1.454, -2.313], [-3.777, -0.727, -1.799], [-5.036, 1.454, -1.799], [-2.518, 1.454, -1.799], [-3.777, 3.634, -1.799], [-5.036, -2.907, -1.799], [-1.259, 3.634, -1.799], [-1.259, -0.727, -1.799], [-3.777, -0.727, -0.257], [-5.036, 1.454, -0.257], [-2.518, 1.454, -0.257], [-3.777, 3.634, -0.257], [-5.036, -2.907, -0.257], [-1.259, 3.634, -0.257], [-1.259, -0.727, -0.257], [-2.518, 0.0, 0.257], [-3.777, 2.18, 0.257], [-1.259, 2.18, 0.257], [-2.518, 4.361, 0.257], [-3.777, -2.18, 0.257], [-5.036, 0.0, 0.257], [-1.259, 6.541, 0.257], [-2.518, 0.0, 1.799], [-3.777, 2.18, 1.799], [-1.259, 2.18, 1.799], [-2.518, 4.361, 1.799], [-3.777, -2.18, 1.799], [-5.036, 0.0, 1.799], [-1.259, 6.541, 1.799], [-1.259, 0.727, 2.313], [-2.518, 2.907, 2.313], [-5.036, -1.454, 2.313], [-1.259, 5.088, 2.313], [-2.518, -1.454, 2.313], [-3.777, 0.727, 2.313], [-5.036, 2.907, 2.313], [-1.262, 0.722, 3.856], [-2.522, 2.904, 3.854], [-5.038, -1.45, 3.855], [-1.259, 5.089, 3.855], [-2.519, -1.451, 3.855], [-3.774, 0.725, 3.854], [-5.041, 2.909, 3.85], [-5.032, 1.456, 4.366], [-1.265, 3.635, 4.371], [-5.043, -2.905, 4.37], [-3.781, 3.633, 4.368], [-1.261, -0.729, 4.373], [-3.776, -0.726, 4.373], [-2.518, 1.451, 4.37], [-5.039, 1.456, 5.911], [-5.042, -2.903, 5.915], [-1.268, 3.632, 5.916], [-1.262, -0.729, 5.922], [-2.52, 1.452, 5.918], [-3.777, -0.728, 5.92], [-3.778, 3.626, 5.92], [-6.295, 2.185, 6.413], [-3.777, -2.183, 6.418], [-5.039, 0.003, 6.409], [-1.269, 2.182, 6.422], [-3.78, 2.177, 6.429], [-2.526, 4.356, 6.426], [-2.519, -0.001, 6.431], [-5.023, -4.356, 7.98], [-5.038, -0.003, 7.991], [-1.253, 2.187, 7.997], [-3.781, -2.177, 7.998], [-3.779, 2.185, 8.029], [-2.523, 4.361, 8.027], [-2.522, 0.008, 8.025], [-1.261, 5.099, 8.462], [-5.044, -1.439, 8.451], [-5.035, 2.899, 8.462], [-2.517, 2.899, 8.475], [-1.216, 0.748, 8.488], [-3.784, 0.729, 8.498], [-2.537, -1.465, 8.511], [-4.395, -2.458, 10.468], [-2.085, -0.135, 10.483], [-5.169, 0.874, 10.595], [-2.483, 3.169, 10.776], [-1.25, 1.491, 13.22], [-4.433, 2.63, 13.256], [-1.86, 4.774, 13.424], [-3.763, -0.668, 13.252], [-6.315, 2.23, 15.991], [-3.813, 4.428, 15.946], [-3.166, 1.165, 15.881], [-5.621, -1.09, 15.917], [-2.526, 3.006, 18.493], [-4.949, 0.812, 18.583], [-4.433, -2.478, 18.59], [-1.916, -0.288, 18.537]]}, "structure_relaxed_in_r2scan": {"lattice_angstrom": [[-1.259, 6.541, 0.0], [-5.035, -4.361, 0.0], [-2.51, 1.495, 34.389]], "species": ["In", "In", "In", "Y", "In", "Y", "In", "Y", "C", "C", "C", "C", "C", "C", "C", "C", "C", "C", "C", "C", "C", "C", "C", "C", "C", "C", "C", "C", "C", "C", "C", "C", "C", "C", "C", "C", "C", "C", "C", "C", "C", "C", "C", "C", "C", "C", "C", "C", "C", "C", "C", "C", "C", "C", "C", "C", "C", "C", "C", "C", "C", "C", "C", "C", "C", "C", "C", "C", "C", "C", "C", "C", "C", "C", "C", "C", "C", "C", "C", "C", "C", "C", "C", "C", "C", "C", "C", "C", "C", "C", "C", "C", "C", "C", "C", "C", "C", "C", "C", "C", "C", "C", "C", "C", "C", "C", "C", "C", "C", "C", "C", "C", "C", "C", "C", "C", "C", "C", "C", "C", "C", "C", "C", "C", "C", "C", "C", "C", "C", "C", "C", "C", "C", "C", "Y", "Y", "In", "In", "In", "In", "Y", "In", "In", "In", "Y", "In", "In", "In", "Y", "In"], "cartesian_positions_angstrom": [[-5.296, 2.068, -13.235], [-2.059, 0.962, -13.183], [-2.682, 4.174, -13.166], [-4.541, -1.208, -13.371], [-3.936, 0.5, -10.741], [-0.83, -0.546, -10.539], [-3.218, -2.714, -10.569], [-1.336, 2.743, -10.354], [-1.262, 0.768, -8.498], [-1.26, 5.062, -8.478], [-2.527, -1.461, -8.474], [-3.778, 0.739, -8.47], [-5.052, 2.925, -8.454], [-5.02, -1.446, -8.418], [-2.545, 2.919, -8.396], [-1.271, -0.723, -8.038], [-5.042, 1.454, -8.033], [-3.771, -0.714, -8.014], [-2.525, 1.463, -8.004], [-1.258, 3.638, -7.984], [-5.044, -2.895, -7.984], [-3.783, 3.635, -7.97], [-1.256, -0.722, -6.433], [-5.038, 1.451, -6.437], [-3.769, -0.724, -6.425], [-2.52, 1.451, -6.416], [-3.781, 3.635, -6.408], [-5.037, -2.907, -6.41], [-1.264, 3.627, -6.404], [-2.52, 4.364, -5.918], [-1.257, 6.54, -5.927], [-2.513, 0.0, -5.918], [-5.034, -0.003, -5.923], [-3.781, 2.175, -5.916], [-3.778, -2.177, -5.908], [-1.26, 2.177, -5.909], [-2.517, 4.364, -4.366], [-2.519, -0.002, -4.365], [-3.78, -2.174, -4.366], [-1.254, 6.541, -4.375], [-3.782, 2.183, -4.368], [-5.035, -0.0, -4.368], [-1.264, 2.173, -4.361], [-5.041, -1.455, -3.855], [-1.258, 5.09, -3.858], [-3.778, 0.729, -3.857], [-5.038, 2.913, -3.855], [-1.255, 0.718, -3.857], [-2.52, 2.908, -3.857], [-2.518, -1.454, -3.854], [-5.036, -1.454, -2.313], [-1.259, 5.088, -2.313], [-3.777, 0.727, -2.313], [-5.036, 2.907, -2.313], [-1.259, 0.727, -2.313], [-2.518, 2.907, -2.313], [-2.518, -1.454, -2.313], [-3.777, -0.727, -1.799], [-5.036, 1.454, -1.799], [-2.518, 1.454, -1.799], [-3.777, 3.634, -1.799], [-5.036, -2.907, -1.799], [-1.259, 3.634, -1.799], [-1.259, -0.727, -1.799], [-3.777, -0.727, -0.257], [-5.036, 1.454, -0.257], [-2.518, 1.454, -0.257], [-3.777, 3.634, -0.257], [-5.036, -2.907, -0.257], [-1.259, 3.634, -0.257], [-1.259, -0.727, -0.257], [-2.518, 0.0, 0.257], [-3.777, 2.18, 0.257], [-1.259, 2.18, 0.257], [-2.518, 4.361, 0.257], [-3.777, -2.18, 0.257], [-5.036, 0.0, 0.257], [-1.259, 6.541, 0.257], [-2.518, 0.0, 1.799], [-3.777, 2.18, 1.799], [-1.259, 2.18, 1.799], [-2.518, 4.361, 1.799], [-3.777, -2.18, 1.799], [-5.036, 0.0, 1.799], [-1.259, 6.541, 1.799], [-1.259, 0.727, 2.313], [-2.518, 2.907, 2.313], [-5.036, -1.454, 2.313], [-1.259, 5.088, 2.313], [-2.518, -1.454, 2.313], [-3.777, 0.727, 2.313], [-5.036, 2.907, 2.313], [-1.257, 0.725, 3.857], [-2.518, 2.91, 3.856], [-5.036, -1.45, 3.857], [-1.247, 5.09, 3.855], [-2.51, -1.454, 3.86], [-3.77, 0.724, 3.854], [-5.034, 2.91, 3.856], [-5.023, 1.457, 4.367], [-1.261, 3.638, 4.366], [-5.035, -2.904, 4.365], [-3.776, 3.633, 4.372], [-1.25, -0.729, 4.368], [-3.771, -0.73, 4.368], [-2.515, 1.454, 4.368], [-5.021, 1.458, 5.911], [-5.034, -2.903, 5.911], [-1.253, 3.64, 5.911], [-1.243, -0.722, 5.919], [-2.506, 1.453, 5.92], [-3.766, -0.727, 5.923], [-3.765, 3.636, 5.925], [-6.28, 2.183, 6.41], [-3.777, -2.186, 6.412], [-5.026, 0.004, 6.413], [-1.256, 2.188, 6.42], [-3.76, 2.179, 6.427], [-2.509, 4.368, 6.427], [-2.501, -0.001, 6.428], [-5.016, -4.343, 7.979], [-5.025, 0.009, 7.978], [-1.251, 2.2, 7.997], [-3.774, -2.178, 7.999], [-3.76, 2.184, 8.018], [-2.51, 4.369, 8.02], [-2.505, 0.009, 8.027], [-1.244, 5.116, 8.44], [-5.04, -1.422, 8.43], [-5.015, 2.892, 8.448], [-2.509, 2.914, 8.469], [-1.204, 0.765, 8.476], [-3.768, 0.734, 8.463], [-2.533, -1.471, 8.478], [-4.406, -2.508, 10.459], [-2.045, -0.221, 10.449], [-5.13, 0.81, 10.548], [-2.479, 3.095, 10.751], [-1.361, 1.49, 13.189], [-4.562, 2.58, 13.226], [-2.021, 4.743, 13.422], [-3.905, -0.691, 13.193], [-6.474, 2.23, 15.923], [-3.949, 4.394, 15.936], [-3.334, 1.108, 15.847], [-5.822, -1.103, 15.925], [-2.732, 2.834, 18.492], [-5.184, 0.709, 18.507], [-4.61, -2.588, 18.57], [-2.076, -0.422, 18.494]]}}, {"contact_face": "(111)", "contact_strains_percent": [2.1, 2.1], "area_angstrom2": 38.4, "formula": "C154In16Y8", "electron_barrier_eV": 4.08, "hole_barrier_eV": 1.22, "interface_energy_J_per_m2": 2.91, "k_mesh": [6, 6, 1], "largest_force_eV_per_angstrom": 0.269, "relaxation_settled": true, "thickest_mixed_layer_angstrom": 0.0, "contact_atoms": 24, "contact_atoms_over_3.6_angstrom_from_the_semiconductors": 16, "structure_from_the_learned_potential": {"lattice_angstrom": [[-1.259, 6.541, 0.0], [-5.035, -4.361, 0.0], [-1.127, -2.597, 38.508]], "species": ["In", "Y", "In", "In", "In", "In", "Y", "Y", "C", "C", "C", "C", "C", "C", "C", "C", "C", "C", "C", "C", "C", "C", "C", "C", "C", "C", "C", "C", "C", "C", "C", "C", "C", "C", "C", "C", "C", "C", "C", "C", "C", "C", "C", "C", "C", "C", "C", "C", "C", "C", "C", "C", "C", "C", "C", "C", "C", "C", "C", "C", "C", "C", "C", "C", "C", "C", "C", "C", "C", "C", "C", "C", "C", "C", "C", "C", "C", "C", "C", "C", "C", "C", "C", "C", "C", "C", "C", "C", "C", "C", "C", "C", "C", "C", "C", "C", "C", "C", "C", "C", "C", "C", "C", "C", "C", "C", "C", "C", "C", "C", "C", "C", "C", "C", "C", "C", "C", "C", "C", "C", "C", "C", "C", "C", "C", "C", "C", "C", "C", "C", "C", "C", "C", "C", "C", "C", "C", "C", "C", "C", "C", "C", "C", "C", "C", "C", "C", "C", "C", "C", "C", "C", "C", "C", "C", "C", "C", "C", "C", "C", "C", "C", "Y", "Y", "In", "In", "In", "In", "Y", "In", "In", "In", "Y", "In", "In", "In", "Y", "In"], "cartesian_positions_angstrom": [[-3.873, -3.055, -15.302], [-4.478, 0.196, -15.413], [-1.36, -1.02, -15.234], [-1.987, 2.45, -15.252], [-3.984, 1.993, -12.84], [-3.357, -1.135, -12.638], [-0.876, 0.927, -12.583], [-1.394, 4.219, -12.411], [-1.262, 6.517, -10.555], [-1.261, 2.216, -10.554], [-2.526, -0.006, -10.536], [-3.776, 2.186, -10.525], [-3.789, -2.174, -10.521], [-5.038, -0.004, -10.499], [-2.544, 4.364, -10.47], [-1.266, 0.729, -10.079], [-5.043, 2.905, -10.081], [-3.788, 0.729, -10.07], [-2.526, 2.913, -10.048], [-1.266, 5.087, -10.027], [-5.037, -1.447, -10.035], [-2.524, -1.458, -10.028], [-1.265, 0.733, -8.474], [-5.042, 2.911, -8.474], [-3.778, 0.738, -8.467], [-1.262, 5.087, -8.453], [-2.524, 2.909, -8.459], [-5.042, -1.446, -8.46], [-2.533, -1.445, -8.455], [-5.04, -2.901, -7.968], [-2.524, 1.461, -7.962], [-1.265, 3.634, -7.959], [-1.265, -0.724, -7.963], [-3.786, 3.635, -7.961], [-5.04, 1.461, -7.969], [-3.786, -0.716, -7.957], [-3.778, 3.635, -6.415], [-1.261, 3.637, -6.417], [-2.515, 1.452, -6.415], [-5.033, -2.903, -6.417], [-3.776, -0.717, -6.415], [-5.035, 1.462, -6.422], [-1.261, -0.72, -6.415], [-2.518, 0.003, -5.899], [-2.52, 4.365, -5.906], [-3.775, -2.172, -5.905], [-1.258, 2.183, -5.908], [-6.296, 2.187, -5.904], [-3.776, 2.18, -5.904], [-5.036, 0.007, -5.904], [-2.516, 0.003, -4.361], [-2.513, 4.362, -4.365], [-1.255, 2.183, -4.368], [-5.033, -4.358, -4.362], [-3.774, -2.178, -4.362], [-3.774, 2.182, -4.362], [-5.039, 0.002, -4.36], [-5.034, -1.454, -3.851], [-1.26, 5.092, -3.848], [-3.775, 0.727, -3.852], [-5.032, 2.91, -3.85], [-1.259, 0.731, -3.852], [-2.514, 2.907, -3.852], [-2.513, -1.451, -3.853], [-5.036, -1.454, -2.313], [-1.259, 5.088, -2.313], [-3.777, 0.727, -2.313], [-5.036, 2.907, -2.313], [-1.259, 0.727, -2.313], [-2.518, 2.907, -2.313], [-2.518, -1.454, -2.313], [-3.777, -0.727, -1.799], [-5.036, 1.454, -1.799], [-2.518, 1.454, -1.799], [-3.777, 3.634, -1.799], [-5.036, -2.907, -1.799], [-1.259, 3.634, -1.799], [-1.259, -0.727, -1.799], [-3.777, -0.727, -0.257], [-5.036, 1.454, -0.257], [-2.518, 1.454, -0.257], [-3.777, 3.634, -0.257], [-5.036, -2.907, -0.257], [-1.259, 3.634, -0.257], [-1.259, -0.727, -0.257], [-2.518, 0.0, 0.257], [-3.777, 2.18, 0.257], [-1.259, 2.18, 0.257], [-2.518, 4.361, 0.257], [-3.777, -2.18, 0.257], [-5.036, 0.0, 0.257], [-1.259, 6.541, 0.257], [-2.518, 0.0, 1.799], [-3.777, 2.18, 1.799], [-1.259, 2.18, 1.799], [-2.518, 4.361, 1.799], [-3.777, -2.18, 1.799], [-5.036, 0.0, 1.799], [-1.259, 6.541, 1.799], [-1.259, 0.727, 2.313], [-2.518, 2.907, 2.313], [-5.036, -1.454, 2.313], [-1.259, 5.088, 2.313], [-2.518, -1.454, 2.313], [-3.777, 0.727, 2.313], [-5.036, 2.907, 2.313], [-1.26, 0.723, 3.852], [-2.521, 2.91, 3.853], [-5.033, -1.452, 3.852], [-1.256, 5.083, 3.85], [-2.522, -1.453, 3.852], [-3.774, 0.729, 3.852], [-5.042, 2.907, 3.854], [-1.258, -0.733, 4.363], [-2.515, 1.456, 4.37], [-5.036, 1.452, 4.366], [-5.04, -2.904, 4.369], [-3.782, 3.634, 4.364], [-1.26, 3.63, 4.366], [-3.777, -0.723, 4.368], [-1.256, -0.73, 5.906], [-2.518, 1.458, 5.913], [-5.035, -2.908, 5.912], [-5.037, 1.458, 5.908], [-3.783, 3.636, 5.907], [-1.259, 3.634, 5.91], [-3.767, -0.722, 5.908], [-2.509, 0.003, 6.422], [-5.032, 0.003, 6.419], [-3.776, 2.181, 6.417], [-3.779, -2.174, 6.422], [-5.039, -4.36, 6.427], [-1.258, 2.18, 6.423], [-2.524, 4.358, 6.419], [-5.034, 0.007, 7.96], [-2.518, 0.001, 7.97], [-1.255, 6.543, 7.969], [-3.775, 2.182, 7.964], [-3.772, -2.168, 7.967], [-1.259, 2.182, 7.967], [-2.515, 4.359, 7.969], [-1.262, 0.725, 8.468], [-1.26, 5.086, 8.46], [-5.031, 2.918, 8.463], [-3.774, 0.727, 8.471], [-5.034, -1.441, 8.459], [-2.509, -1.452, 8.478], [-2.519, 2.909, 8.482], [-5.033, 2.913, 10.031], [-1.247, 5.092, 10.03], [-1.252, 0.732, 10.05], [-5.031, -1.456, 10.034], [-3.776, 0.726, 10.068], [-2.528, 2.907, 10.081], [-2.51, -1.449, 10.086], [-5.03, 1.444, 10.488], [-5.041, -2.892, 10.484], [-2.519, 1.446, 10.519], [-1.256, 3.644, 10.512], [-3.775, -0.729, 10.537], [-1.216, -0.709, 10.55], [-3.797, 3.624, 10.558], [-5.653, 2.555, 12.433], [-2.039, -1.665, 12.596], [-5.124, -0.733, 12.643], [-2.437, 1.561, 12.848], [-3.805, 3.01, 15.23], [-1.212, 5.237, 15.244], [-0.586, 1.969, 15.434], [-3.106, -0.261, 15.368], [-1.941, 3.469, 17.916], [-1.255, 0.103, 17.97], [-4.397, 1.219, 17.928], [-3.786, -2.06, 18.024], [-4.344, -3.91, 20.58], [-4.996, -0.54, 20.58], [-1.881, -1.705, 20.628], [-2.471, 1.58, 20.526]]}, "structure_relaxed_in_r2scan": {"lattice_angstrom": [[-1.259, 6.541, 0.0], [-5.035, -4.361, 0.0], [-1.154, -2.548, 38.456]], "species": ["In", "Y", "In", "In", "In", "In", "Y", "Y", "C", "C", "C", "C", "C", "C", "C", "C", "C", "C", "C", "C", "C", "C", "C", "C", "C", "C", "C", "C", "C", "C", "C", "C", "C", "C", "C", "C", "C", "C", "C", "C", "C", "C", "C", "C", "C", "C", "C", "C", "C", "C", "C", "C", "C", "C", "C", "C", "C", "C", "C", "C", "C", "C", "C", "C", "C", "C", "C", "C", "C", "C", "C", "C", "C", "C", "C", "C", "C", "C", "C", "C", "C", "C", "C", "C", "C", "C", "C", "C", "C", "C", "C", "C", "C", "C", "C", "C", "C", "C", "C", "C", "C", "C", "C", "C", "C", "C", "C", "C", "C", "C", "C", "C", "C", "C", "C", "C", "C", "C", "C", "C", "C", "C", "C", "C", "C", "C", "C", "C", "C", "C", "C", "C", "C", "C", "C", "C", "C", "C", "C", "C", "C", "C", "C", "C", "C", "C", "C", "C", "C", "C", "C", "C", "C", "C", "C", "C", "C", "C", "C", "C", "C", "C", "Y", "Y", "In", "In", "In", "In", "Y", "In", "In", "In", "Y", "In", "In", "In", "Y", "In"], "cartesian_positions_angstrom": [[-3.857, -3.008, -15.268], [-4.48, 0.22, -15.386], [-1.359, -0.978, -15.243], [-1.981, 2.491, -15.249], [-3.925, 1.955, -12.806], [-3.221, -1.2, -12.621], [-0.795, 0.919, -12.605], [-1.336, 4.201, -12.406], [-1.257, 6.52, -10.543], [-1.257, 2.224, -10.559], [-2.519, 0.003, -10.526], [-3.775, 2.193, -10.528], [-3.792, -2.164, -10.516], [-5.028, 0.01, -10.483], [-2.552, 4.374, -10.456], [-1.262, 0.736, -10.087], [-5.039, 2.91, -10.086], [-3.777, 0.738, -10.07], [-2.524, 2.918, -10.06], [-1.267, 5.096, -10.041], [-5.038, -1.437, -10.038], [-2.527, -1.446, -10.028], [-1.254, 0.731, -8.479], [-5.038, 2.903, -8.486], [-3.775, 0.726, -8.481], [-1.264, 5.078, -8.463], [-2.521, 2.898, -8.468], [-5.032, -1.454, -8.467], [-2.522, -1.456, -8.46], [-5.031, -2.906, -7.971], [-2.52, 1.447, -7.973], [-1.26, 3.627, -7.969], [-1.26, -0.727, -7.969], [-3.78, 3.626, -7.968], [-5.038, 1.449, -7.978], [-3.774, -0.725, -7.962], [-3.774, 3.629, -6.42], [-1.262, 3.629, -6.423], [-2.519, 1.448, -6.421], [-5.039, -2.91, -6.418], [-3.779, -0.73, -6.42], [-5.035, 1.445, -6.426], [-1.255, -0.728, -6.418], [-2.518, -0.006, -5.913], [-2.517, 4.358, -5.907], [-3.775, -2.185, -5.911], [-1.264, 2.177, -5.908], [-6.289, 2.177, -5.91], [-3.78, 2.175, -5.912], [-5.038, -0.007, -5.907], [-2.518, -0.002, -4.372], [-2.52, 4.361, -4.363], [-1.261, 2.174, -4.366], [-5.036, -4.363, -4.366], [-3.78, -2.182, -4.368], [-3.777, 2.179, -4.368], [-5.034, -0.002, -4.364], [-5.039, -1.457, -3.854], [-1.258, 5.085, -3.854], [-3.774, 0.725, -3.854], [-5.036, 2.906, -3.855], [-1.26, 0.722, -3.852], [-2.518, 2.905, -3.855], [-2.521, -1.454, -3.855], [-5.036, -1.454, -2.313], [-1.259, 5.088, -2.313], [-3.777, 0.727, -2.313], [-5.036, 2.907, -2.313], [-1.259, 0.727, -2.313], [-2.518, 2.907, -2.313], [-2.518, -1.454, -2.313], [-3.777, -0.727, -1.799], [-5.036, 1.454, -1.799], [-2.518, 1.454, -1.799], [-3.777, 3.634, -1.799], [-5.036, -2.907, -1.799], [-1.259, 3.634, -1.799], [-1.259, -0.727, -1.799], [-3.777, -0.727, -0.257], [-5.036, 1.454, -0.257], [-2.518, 1.454, -0.257], [-3.777, 3.634, -0.257], [-5.036, -2.907, -0.257], [-1.259, 3.634, -0.257], [-1.259, -0.727, -0.257], [-2.518, 0.0, 0.257], [-3.777, 2.18, 0.257], [-1.259, 2.18, 0.257], [-2.518, 4.361, 0.257], [-3.777, -2.18, 0.257], [-5.036, 0.0, 0.257], [-1.259, 6.541, 0.257], [-2.518, 0.0, 1.799], [-3.777, 2.18, 1.799], [-1.259, 2.18, 1.799], [-2.518, 4.361, 1.799], [-3.777, -2.18, 1.799], [-5.036, 0.0, 1.799], [-1.259, 6.541, 1.799], [-1.259, 0.727, 2.313], [-2.518, 2.907, 2.313], [-5.036, -1.454, 2.313], [-1.259, 5.088, 2.313], [-2.518, -1.454, 2.313], [-3.777, 0.727, 2.313], [-5.036, 2.907, 2.313], [-1.26, 0.727, 3.855], [-2.518, 2.907, 3.855], [-5.036, -1.455, 3.855], [-1.259, 5.085, 3.854], [-2.517, -1.454, 3.853], [-3.776, 0.725, 3.854], [-5.035, 2.905, 3.854], [-1.258, -0.728, 4.365], [-2.519, 1.453, 4.37], [-5.035, 1.452, 4.366], [-5.034, -2.909, 4.368], [-3.777, 3.633, 4.367], [-1.259, 3.633, 4.369], [-3.776, -0.729, 4.366], [-1.259, -0.73, 5.909], [-2.518, 1.448, 5.913], [-5.034, -2.907, 5.912], [-5.031, 1.451, 5.908], [-3.774, 3.628, 5.911], [-1.258, 3.629, 5.912], [-3.776, -0.73, 5.908], [-2.518, -0.008, 6.423], [-5.034, -0.002, 6.419], [-3.773, 2.175, 6.426], [-3.77, -2.183, 6.421], [-5.034, -4.364, 6.415], [-1.261, 2.176, 6.425], [-2.518, 4.358, 6.422], [-5.033, -0.002, 7.962], [-2.515, -0.002, 7.975], [-1.264, 6.539, 7.962], [-3.776, 2.176, 7.978], [-3.778, -2.187, 7.974], [-1.26, 2.18, 7.97], [-2.513, 4.359, 7.976], [-1.261, 0.727, 8.472], [-1.255, 5.086, 8.464], [-5.042, 2.898, 8.463], [-3.773, 0.719, 8.476], [-5.034, -1.452, 8.465], [-2.513, -1.457, 8.478], [-2.517, 2.907, 8.485], [-5.038, 2.913, 10.048], [-1.246, 5.099, 10.038], [-1.253, 0.738, 10.053], [-5.029, -1.443, 10.03], [-3.764, 0.73, 10.071], [-2.522, 2.914, 10.079], [-2.512, -1.449, 10.089], [-5.018, 1.443, 10.473], [-5.045, -2.877, 10.466], [-2.511, 1.46, 10.526], [-1.254, 3.653, 10.509], [-3.772, -0.722, 10.529], [-1.216, -0.7, 10.551], [-3.796, 3.617, 10.546], [-5.712, 2.538, 12.432], [-2.092, -1.685, 12.583], [-5.191, -0.75, 12.618], [-2.573, 1.544, 12.825], [-3.83, 2.998, 15.251], [-1.247, 5.184, 15.206], [-0.626, 1.926, 15.44], [-3.178, -0.28, 15.332], [-1.93, 3.416, 17.913], [-1.28, 0.041, 17.922], [-4.426, 1.167, 17.927], [-3.792, -2.12, 17.992], [-4.407, -3.846, 20.555], [-5.008, -0.519, 20.585], [-1.89, -1.657, 20.593], [-2.483, 1.621, 20.51]]}}], "notes_on_the_results": {"notes": ["the search could add or remove atoms at the chemical potentials given, as if from a reservoir, and the interface energy includes what that gained; had the two crystals been their only source, with pure elements left over, the same cells would give 3.52 J/m², or less if those elements reacted in turn"]}, "run_times": ["structure search with the learned potential PET-MAD, 2 runs (150 to 178 atoms): 637 to 822 s each on 16 vCPUs (AMD EPYC, Intel Xeon).", "r²SCAN relaxation in our DFT code, 2 runs (150 to 178 atoms): 178 to 204 s each on 16 vCPUs (AMD EPYC).", "r²SCAN single point in our DFT code (150 atoms): 491 s on 16 vCPUs (Intel Xeon).", "r²SCAN single point in our DFT code (178 atoms): 159 s on 16 vCPUs (AMD EPYC)."]}